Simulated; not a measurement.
{"formula": "Al2TeSeCl2", "space_group": "Cm", "property": "Bader charges", "method": {"name": "r²SCAN+rVV10, with Bader's analysis of the density", "program": "our DFT code", "known_error": "In our tests on over 100 crystals, our DFT code's and VASP's mean charges of an element differed by 0.01 e in the median, and by about 0.3 e at most, in perchlorates, where our DFT code's match a calculation with all the electrons."}, "notes": ["A Bader charge is not an oxidation state: in a salt it's usually smaller, and in an alloy it also counts how the atoms share the space.", "Our own script averages the atoms' charges, and gives any maximum of the density on a bond between two like atoms of a non-metal or metalloid to those atoms.", "The values leave out spin–orbit coupling.", "The remaining notes are on the crystal's structure and ground state.", "The gap in r²SCAN+rVV10 is typically 20 to 30% too narrow, by our tests.", "With spin–orbit coupling a gap in r²SCAN+rVV10 is usually too narrow, so it needn't be nearer the real one than the gap without."], "structure": {"cell": {"a": 14.483, "b": 3.92, "c": 6.773, "beta": 116.82}, "sites": [["Al", "2a", 0, 0, 0], ["Al", "2a", 0.3566, 0, 0.1197], ["Te", "2a", 0.5608, 0, 0.2866], ["Se", "2a", 0.8121, 0, 0.8742], ["Cl", "2a", 0.0516, 0, 0.7547], ["Cl", "2a", 0.2966, 0, 0.3509]], "relaxed_in": "r²SCAN+rVV10", "starting_structure": "a calculated one from the Open Quantum Materials Database"}, "values": {"mean_charges_e": {"Al": 2.24, "Te": -1.33, "Se": -1.48, "Cl": -0.84}, "mean_basin_volumes_Å3": {"Al": 6.2, "Te": 45.9, "Se": 40.9, "Cl": 36.1}}, "ground_state": {"method": "r²SCAN+rVV10", "program": "our DFT code", "energy_above_hull_meV_per_atom": 34, "magnetic_order": "none"}, "run_times": {"this_property": ["Our DFT code, r²SCAN+rVV10 single point with Bader charges (6 atoms, 240 k-points): 44 s on 4 vCPUs (Intel Xeon)."]}}